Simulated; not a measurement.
{"formula": "CeCrZrO6", "space_group": "P4_2nm", "property": "magnetic ordering temperature, exchange couplings and magnons", "method": {"name": "r²SCAN+U (U = 1 eV on Ce and 1 eV on Cr) fit to collinear orders' energies, with a classical Monte Carlo", "program": "The DFT code and UppASD 6.0.2", "known_error": "On oxides and fluorides with a U it was mostly too low, and came within a quarter of the measured ordering temperature for 7 of 9 in our first test but only 1 of 11 in a second, where it gave 0.1 to 2 times the measured one, and it was far too high for a ferromagnetic iodide."}, "notes": ["The couplings are from the energies of collinear orders, with the relaxed crystal held. 12 runs were made, in cells of up to 36 atoms. The k-meshes have 36 to 72 points.", "The magnons are from linear spin-wave theory without anisotropy.", "The Curie–Weiss temperature is much rougher than an ordering temperature, and can have the wrong sign where couplings compete.", "A coupling's neighbours are the number of such pairs that an atom of its first site has, on average.", "With the same couplings, quantum spins S would have mean-field and Curie–Weiss temperatures (S + 1)/S times as large as these classical ones.", "With a U the couplings and magnons may still be too strong. Classical spins order too low, which can hide that in the temperature.", "The remaining notes are on the crystal's structure and ground state.", "r²SCAN+U can choose the wrong magnetic order, or give one to a crystal that really has none."], "structure": {"cell": {"a": 4.8, "c": 9.802}, "sites": [["Ce", "2a", 0, 0, 0], ["Cr", "2a", 0, 0, 0.3284], ["Zr", "2a", 0, 0, 0.6616], ["O", "4c", 0.1794, 0.1794, 0.4862], ["O", "4c", 0.1962, 0.1962, 0.1839], ["O", "4c", 0.2203, 0.2203, 0.8183]], "relaxed_in": "r²SCAN+U (U = 1 eV on Ce and 1 eV on Cr)", "starting_structure": "a calculated one from the Alexandria database"}, "values": {"curie_temperature_K": 21, "mean_field_temperature_K": 27, "curie_weiss_temperature_K": 27, "model_keeps_the_order": true, "magnon_bandwidth_meV": 10, "spin_wave_stiffness_meV_Å2": 34, "exchange_stiffness_pJ_per_m": 0.24, "mean_spins_with_what_they_induce_μB": {"Cr": 2.0}, "chief_couplings": [{"pair": "Cr–Cr", "distance_Å": 4.8, "neighbours": 4, "J_meV": 0.94}, {"pair": "Cr–Cr", "distance_Å": 5.96, "neighbours": 4, "J_meV": 0.35}, {"pair": "Cr–Cr", "distance_Å": 5.96, "neighbours": 4, "J_meV": 0.3}, {"pair": "Cr–Cr", "distance_Å": 6.79, "neighbours": 2, "J_meV": 0.26}]}, "ground_state": {"method": "r²SCAN+U", "program": "dft", "energy_above_hull_meV_per_atom": 199, "magnetic_order": "ferromagnetic"}, "notes_on_the_results": {"notes": ["They are fitted to E = −Σ J e·e over pairs of unit vectors, so a positive J favours parallel spins. There are 4 couplings, out to 6.8 Å, which take in those of longer bonds. The fit has no separate term for one bond within that reach, at 6.79 Å, so its coupling is either missing or taken in by others. The fit misses the energies by 0.01 meV per spin, where those energies span 5.2 meV per spin.", "All of one atom's couplings add up to: Cr +6.89 meV.", "In the model this order is stable against every small turn, so no spiral, canting or other order lies lower.", "The remaining notes are on the crystal's structure and ground state.", "In our tests on oxides of tetravalent or pentavalent Cr, so narrow a gap in r²SCAN with a U was typically a quarter of HSE06's. So it may be several times too narrow, though the only one that we could set against measurement was too wide."]}, "run_times": {"this_property": ["r²SCAN+U single point, 2 runs (18 atoms, 72 k-points, spin-polarised): 68 s to 2.1 min each on 4 vCPUs (Intel Xeon).", "r²SCAN+U single point, 10 runs (36 atoms, spin-polarised): from 49 s (36 k-points) to 2.8 min (54 k-points) on 16 vCPUs, summing to 14 min.", "UppASD, classical Heisenberg Monte Carlo temperature scan with the model's ground state and spin waves (2 spins and 14 couplings per cell, supercells of some thousands of spins): 19 s on 16 vCPUs (AMD EPYC).", "Together these used 4.0 vCPU-hours."]}}